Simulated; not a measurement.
{"formula": "P4ON6", "space_group": "Pnnm", "property": "electronic permittivity and Born charges", "method": {"name": "HSE06 perturbation theory, with the ions held, on the structure from r²SCAN", "program": "dft", "known_error": "In our tests of HSE06 on 19 crystals without moments, the electronic permittivity was typically 2% from the measured one, and at worst 35% too low."}, "notes": ["The indices and the reflectance, at normal incidence, hold well below the gap and above the vibrations, and the polarisability is by Clausius and Mossotti's relation. A single permittivity is a mean over directions, and the single index and the reflectance follow from the mean electronic permittivity. The principal indices are listed lowest first, and the birefringence is their spread.", "Tensors have x along a and y in the plane of a and b, and a Born tensor is that of the atom at its site's listed position, with a row for each direction of the field. An element's sites are numbered in the structure's order.", "The structure's stability wasn't tested in HSE06.", "The remaining notes are on the crystal's structure and ground state.", "The gap in r²SCAN is typically 20 to 30% too narrow, by our tests."], "structure": {"cell": {"a": 6.115, "b": 6.859, "c": 6.839}, "sites": [["P", "4e", 0, 0, 0.1859], ["P", "4g", 0.2057, 0.36, 0], ["O", "2c", 0, 0.5, 0], ["N", "4g", 0.1022, 0.137, 0], ["N", "8h", 0.1754, 0.8794, 0.2987]], "relaxed_in": "r²SCAN", "starting_structure": "a calculated one from the Materials Project"}, "values": {"electronic_permittivity": 3.29, "refractive_index": 1.81, "principal_refractive_indices": [1.763, 1.786, 1.889], "birefringence": 0.126, "reflectance_below_the_gap": 0.084, "electronic_polarisability_Å3_per_formula_unit": 14.8, "electronic_permittivity_tensor": [[3.19, 0, 0], [0, 3.11, 0], [0, 0, 3.57]], "born_charges_e": [{"site": "P1", "mean": 3.98, "tensor": [[3.6, -0.78, 0], [-0.37, 3.24, 0], [0, 0, 5.09]]}, {"site": "P2", "mean": 4.44, "tensor": [[4.82, 0, 0], [0.46, 4.08, 0], [0, 0, 4.42]]}, {"site": "O", "mean": -2.36, "tensor": [[-3.66, 1.79, 0], [1.5, -2.3, 0], [0, 0, -1.12]]}, {"site": "N1", "mean": -2.42, "tensor": [[-1.66, -0.78, 0], [-1.02, -2.89, 0], [0, 0, -2.72]]}, {"site": "N2", "mean": -2.41, "tensor": [[-2.46, 0.8, -1.27], [0.78, -1.64, 0.63], [-1.21, 0.6, -3.12]]}]}, "ground_state": {"method": "r²SCAN", "program": "dft", "energy_above_hull_meV_per_atom": 0, "magnetic_order": "none"}, "run_times": {"this_property": ["HSE06 single point (22 atoms, 3×3×3 k-mesh): 33 s on 16 vCPUs (AMD EPYC).", "HSE06 DFPT permittivity and Born charges with their ground state (22 atoms, 3×3×3 k-mesh): 7.2 min on 16 vCPUs (Intel Xeon).", "Together these used 2.1 vCPU-hours."]}}